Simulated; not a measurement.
{"formula": "PtAs2", "space_group": "Pa-3", "property": "the elastic constants, and the bulk, shear and Young's moduli, in a hybrid", "method": {"name": "small strains in a hybrid, starting from the crystal as relaxed in B3LYP", "program": "dft", "run_in": "B3LYP", "as_run": ["The DFT code strained the relaxed crystal in B3LYP. Its stresses aren't corrected for its coarse k-mesh, since r²SCAN's gap is so narrow that a strain may close it."], "in_general": "The crystal is strained slightly along each independent direction, in the hybrid that relaxed it and its own magnetic order. Each cell's atoms are relaxed on a coarse k-mesh, and r²SCAN's change of stress on a fine one corrects for that, except in a magnetic or correlated insulator, or where a strain nearly closes r²SCAN's gap. The moduli are Hill's means at 0 K. The DFT code relaxes the crystal and each strained cell's atoms, and gives the stresses. Our own scripts combine them and fit the constants."}, "caution": "Some of these results are doubtful; see the notes after them.", "values": {"bulk_modulus_in_GPa": 133, "shear_modulus_in_GPa": 92, "Young's_modulus_in_GPa": 225}, "structure": {"cell": {"a": 6.09}, "sites": [["Pt", "4a", 0, 0, 0], ["As", "8c", 0.3846, 0.3846, 0.3846]], "relaxed_in": "B3LYP", "starting_structure": "a measured one from the Crystallography Open Database"}, "notes_on_the_results": {"notes": ["The DFT code strained the relaxed crystal in B3LYP. Its stresses aren't corrected for its coarse k-mesh, since r²SCAN's gap is so narrow that a strain may close it.", "Elastic constants in GPa (atoms relaxed under strains of about 1%): C₁₁ = 299, C₁₂ = 49.5, C₄₄ = 75.5.", "A polycrystal, by Hill's mean: bulk modulus 133 GPa, shear modulus 92.5 GPa, Young's modulus 225 GPa, Poisson's ratio 0.22."]}, "run_times": {"this_calculation": ["B3LYP relaxation in a fixed cell for the elastic constants, 3 runs (12 atoms, 32 k-points): from 17 s (1 step) to 2.6 min (6 steps) on 16 vCPUs (AMD EPYC), summing to 4.9 min."]}}